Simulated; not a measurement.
{"title": "F₂ breaking the Si–Si back bond of (*Ge)(*GeF)(*Si)SiF, on Si₀.₅Ge₀.₅(100)-(2×1), with one F on each dimer atom, at site 2", "sort": "cleavage of a back bond", "process": "chemical etching, by neutral molecules or atoms in a vacuum, with no ions, light or solvent", "equation": "(*Ge)(*GeF)(*Si)SiF + F₂(g) → (*Ge)(*GeF)SiF₂ + *SiF", "notation": "A star marks an atom that is bound to the rest of the solid, a dot a dangling bond, and (g) one molecule or atom in the gas.", "surface": "Si₀.₅Ge₀.₅(100)-(2×1), with one F on each dimer atom. It was made from the H-ended face, with F in place of each H.", "molecules": ["F₂, fluorine"], "series": [{"series": "A molecule breaks one of a surface atom's bonds (the proton's relay: none; the surface: Si₀.₅Ge₀.₅(100)-(2×1), with one F on each dimer atom; the site: 2; the bond: to *Si (a back bond); the atom's end groups: F; the atom's bonds to the solid: 3)", "what_changes": "the etchant", "here": "F₂"}, {"series": "A molecule breaks one of a surface atom's bonds (the etchant: F₂; the proton's relay: none; the surface: Si₀.₅Ge₀.₅(100)-(2×1), with one F on each dimer atom; the site: 2; the atom's end groups: F; the atom's bonds to the solid: 3; the kind of bond: one to the solid)", "what_changes": "the bond", "here": "to *Si (a back bond)"}, {"series": "A molecule breaks one of a surface atom's bonds (the etchant: F₂; the proton's relay: none; the atom's end groups: F; the atom's bonds to the solid: 3; the kind of bond: one to the solid)", "what_changes": "the surface and its site, and where an atom has unlike bonds the one that breaks", "here": "Si₀.₅Ge₀.₅(100)-(2×1), with one F on each dimer atom; site 2; (*Ge)(*GeF)(*Si)SiF; bond to *Si (a back bond)"}, {"series": "A molecule breaks one of a surface atom's bonds (the etchant: F₂; the proton's relay: none; the surface: Si₀.₅Ge₀.₅(100)-(2×1), with one F on each dimer atom; the site: 2; the atom's end groups at first: F; the kind of bond: one to the solid; the earlier steps' gas: F₂)", "what_changes": "the number of earlier steps on that atom, and where an atom has unlike bonds the one that breaks", "here": "0, (*Ge)(*GeF)(*Si)SiF, bond to *Si (a back bond)"}, {"series": "A molecule breaks one of a surface atom's bonds (the etchant: X₂; the proton's relay: none; the surface: Si₀.₅Ge₀.₅(100)-(2×1), with one X on each dimer atom; the site: atom 49, (*Ge)(*GeX)(*Si)SiX; the bond: to *Si (a back bond); the atom's end groups: X; the atom's bonds to the solid: 3)", "what_changes": "the halogen X", "here": "F"}], "method": {"slab": "The slab was cut from the bulk crystal, with 7 atomic layers and an H-capped back. The lowest 2 layers and their H are held. For this record DFT relaxed all but the 32 held atoms of the slab's 80 (Ge₂₈Si₂₈H₁₆F₈), in a periodic cell of 11.07 by 11.07 Å at 90° (1.22 nm²) that is 25 Å high. The cell's sides and the held atoms' places were set beforehand, with our DFT code, another plane-wave PAW code.", "dft": "Plane-wave PAW DFT in VASP 6.6.1, with a cutoff of 500 eV, a 2×2 mesh of k-points shifted from Γ by 0.5 and 0.5 of a step, Gaussian smearing of 0.01 eV and a dipole correction. Each gas is one molecule in a box, at the same cutoff. The PAW datasets are VASP's F_GW_new, Ge_GW, Ge_d, H_GW and Si, whose projectors are applied in real space on slabs. Of an element's two, the one with the d shell as valence is for its atoms in the bonds that the search named, those that leave, those bound to N, O or F before the step, and a gas's. Structures were converged on r²SCAN+rVV10's own forces, to 0.03 eV/Å unless a doubt says otherwise, by our optimiser, in which a learned potential only chooses the next point. Each energy is then a single point from a fresh start, with its total moment held at a whole number. Where a closed shell on a slab had orbitals that polarise easily, or a narrow gap, a start with opposed moments was tried too, and a triplet if that won, if the gap was narrow or, in r²SCAN+rVV10, if one atom had filled and empty levels close together. A molecule with a small gap was tried at other total moments. Other methods began from r²SCAN+rVV10's moments, and on a slab kept an open shell's total. The lowest state is given, and that search can miss a lower one. The values in HSE06-D3(BJ), rev-vdW-DF2 and RPBE are such single points on r²SCAN+rVV10's structures, and not those methods' own minima or saddles. RPBE has no dispersion term, so can put a state that dispersion binds, as it does a large adsorbed molecule, far too high. Short launches in RPBE start each run, seed its spins, and print the charges of r²SCAN+rVV10's orbitals, which they then hold still. Their energies and forces, of which VASP can warn, aren't used. HSE06's exact exchange is on VASP's coarser grid (PRECFOCK = Fast), which by an estimate puts about 1% of such cases off by 0.02 to 0.05 eV, or over 10% of a small value.", "search": "Paths were searched with the potential PET-MAD (PET-MAD-S 1.6, learned from r²SCAN without spin), with D3(BJ) added. From 1 choice of reacting atoms it relaxed 80 poses with the bonds half made, tried to climb from 1 of them to saddles, and drove the bonds from 26 other starts, and found 0 paths. A path, or another reaction altogether, may exist. Beside those counts, a second search from 21 new starts, with another learned potential, offered DFT no further path. Paths that begin after some other reaction were refused. That was so for 20 of the first search's tries, so another reaction may come first. Products with no other broken bond were also sought from every side of the bond. A further try sought open lines along which to lead the etchant to the bond, but none looked promising in PET-MAD, so DFT followed none.", "zero_point_terms": "They are harmonic, from the vibrations of 10 atoms at and around the reacting bonds, with all the others held. DFT's are from central differences of 0.03 Å, which soften the turning of an X–H, so that a free H₂'s or HF's reads up to about 200i cm⁻¹. "}, "known_errors": ["Where 17 saddles from the same search were set against experiments, mostly for small molecules on silicon and metals, r²SCAN+rVV10's energy from the gas was off by 0.38 eV on average (70% of their mean size), and too low in 16. Against seven measured activation energies of eliminations from silanes, halodisilanes and germanes in the gas, r²SCAN+rVV10 with zero-point terms was off by 0.18 eV on average (8%), and missed our mark on the changes between like reactions (0.28 eV off, or about 100% of their mean size). On those molecules ωB97M-V (7%) and CCSD(T) (5%) met our marks. The highest step of one atom's removal didn't predict the measured activation energies of eight whole etches of Si and SiO₂, and missed our mark. Three of those, all by halogens or their atoms, had a stage for which no path to a stable product was found, and the other five were off by 0.8 eV on average (about 80%). These checks, and any counts of repeated searches, are from calculations in our DFT code, another code. The quickest 26 of 28 steps that were searched afresh in both codes had the same sort of outcome, though in one a search found only a part of the path. Their r²SCAN+rVV10 barriers and other energies differed by a mean 0.018 eV (under 2%), and by at most 0.05 eV but for two reaction energies (0.13 and 0.28 eV), whose searches probably found different products. The other 2 weren't compared.", "In a random 44 steps with a whole barrier, a harder search from another seed moved that by a mean 0.04 eV (3%), and lowered no highest saddle by over 0.05 eV, but in two it found only a barrier 0.3 or 0.5 eV (5 or 48%) higher. Of eight with a partial or stray path, it lowered one by 1.05 eV (75% of those barriers' mean). Of 11 with no barrier, it gave a saddle in one. ", "Energies are electronic ones, extrapolated to no smearing, with no zero-point, thermal or entropy terms and no spin–orbit coupling. They hold for this slab and coverage, and the slab's size wasn't varied for this case."], "doubts": ["In this step both of the molecule's halves form new bonds. A step in which one atom is taken and the rest escapes as a radical wasn't searched, and may be easier.", "The alloy is one random arrangement, with each layer half Ge and every dimer Si–Ge, whereas Ge gathers at a real face."], "reacting_bonds": {"mechanism_searched": "The reacting Si atom gains F, and the Si atom from which it parts gains F.", "where_the_product's_search_began": "directly", "bonds_to_form": ["Si49–F81", "Si42–F82"], "bonds_to_break": ["F81–F82", "Si49–Si42"]}, "outcome": "No path for this step was found, so the barrier is unknown. The search ended thus: “The search with the potential found no path.” The product is the lowest that a separate search with the potential found, relaxed by DFT.", "values": [{"quantity": "barrier", "definition": "No path was found.", "eV": null}, {"quantity": "reaction energy", "definition": "The energy of the surface after the step less that of the reactants apart. It's negative where the step releases energy.", "eV": {"r²SCAN+rVV10": -7.37, "HSE06-D3(BJ)": -7.05, "rev-vdW-DF2": -6.94, "RPBE": -6.31}, "agreement": "The slab's 3 methods with dispersion agree on the sign, and span 0.43 eV, or 6% of r²SCAN+rVV10's value. RPBE, without dispersion, has the same sign as r²SCAN+rVV10.", "zero_point_term_to_add_eV": {"r²SCAN+rVV10": 0.08}}], "states": {"about": "All of these are r²SCAN+rVV10's, unless a key names another method. An atom's number is its place in the cell, and a bonded neighbour is any atom within about 1.3 times the sum of the covalent radii, which at a saddle can be a mere contact. Energies count from the surface before the step, with any arriving gas far away. A slab's gap and edges are those of the whole thin slab at its k-points, surface states and underside included, so they aren't the material's own. Those points omit Γ, so they can overstate even the slab's gap, and serve only to compare states. Where a molecule has no bound empty level, its LUMO is a state of its box. The dipole is the whole cell's, and is positive where its positive end is on top. Bader's charges are left out where their basins were doubtful, and on a slab with covalent bonds between like atoms, where their signs can mislead. Hirshfeld's are on another scale, and are usually several times smaller. ", "in_order": [{"state": "the surface before the step", "is": "a minimum", "lengths_Å": {"Si49–Si42": 2.35}, "bonded_neighbours_Å": {"Si42": "Si49 2.35, Si37 2.36, Si34 2.37, Ge50 2.40", "Si49": "F73 1.59, Si42 2.35, Ge41 2.39, Ge52 2.47"}, "hirshfeld_charges_e": {"Si42": -0.01, "Si49": 0.22}, "gap_eV": {"r²SCAN+rVV10": 1.41, "HSE06-D3(BJ)": 1.82}, "band_edges_from_the_vacuum_eV": {"r²SCAN+rVV10": {"highest_filled": -7.05, "lowest_empty": -5.64}, "HSE06-D3(BJ)": {"highest_filled": -7.38, "lowest_empty": -5.55}}, "dipole_e_Å": -1.4}, {"state": "the arriving gas", "is": "a molecule of F₂", "lengths_Å": {"F81–F82": 1.4}, "bonded_neighbours_Å": {"F81": "F82 1.40", "F82": "F81 1.40"}, "hirshfeld_charges_e": {"F81": 0.0, "F82": 0.0}, "homo_lumo_gap_eV": {"r²SCAN+rVV10": 4.66, "HSE06-D3(BJ)": 7.13}}, {"state": "the surface after the step", "is": "a minimum", "energy_eV": -7.37, "lengths_Å": {"Si49–F81": 1.58, "Si42–F82": 1.63, "F81–F82": 2.51, "Si49–Si42": 3.91}, "bonded_neighbours_Å": {"Si42": "F82 1.63, Si34 2.33, Si37 2.35, Ge50 2.39", "Si49": "F81 1.58, F73 1.60, Ge52 2.44, Ge41 2.45", "F81": "Si49 1.58", "F82": "Si42 1.63"}, "hirshfeld_charges_e": {"Si42": 0.17, "Si49": 0.37, "F81": -0.17, "F82": -0.15}, "gap_eV": {"r²SCAN+rVV10": 1.62, "HSE06-D3(BJ)": 2.04}, "band_edges_from_the_vacuum_eV": {"r²SCAN+rVV10": {"highest_filled": -7.09, "lowest_empty": -5.47}, "HSE06-D3(BJ)": {"highest_filled": -7.43, "lowest_empty": -5.39}}, "dipole_e_Å": -1.42}]}, "structures": {"about": "Positions in Å of the reacting groups and the atoms that hold them, with the vacuum along +z. The minima and saddles are r²SCAN+rVV10's. The slab is periodic in its plane, so two bonded atoms may be printed a cell apart.", "the surface before the step": "Si34 5.54 8.31 12.62; Si37 8.28 5.54 12.39; Ge41 4.20 4.12 13.98; Si42 6.96 6.85 13.84; Si49 6.05 5.11 15.14; Ge50 8.80 7.77 15.08; Ge52 7.76 3.33 15.13; F73 5.71 5.54 16.63", "the surface after the step": "Si34 5.54 8.40 12.51; Si37 8.25 5.54 12.38; Ge41 4.20 3.99 14.15; Si42 7.02 7.05 13.70; Si49 5.80 4.13 16.00; Ge50 8.82 7.81 15.08; Ge52 7.90 3.15 15.23; F73 5.36 2.89 16.91; F81 5.82 5.35 17.01; F82 5.99 6.24 14.67"}, "run_times": ["r²SCAN+rVV10 relaxation in VASP, with the learned potential PET-MAD choosing the steps (80 atoms): 667 s on 16 vCPUs (AMD EPYC).", "r²SCAN+rVV10 single point in VASP, after a rough start in RPBE, 9 runs (80 to 82 atoms): 252 to 465 s each on 32 vCPUs (AMD EPYC).", "search for the step's paths with the learned potential PET-MAD and D3(BJ), 2 runs (82 atoms): 2,556 to 4,766 s each on 16 vCPUs (AMD EPYC).", "starts for a second search with the learned potential PET-MAD and D3(BJ), 2 runs (82 atoms): 220 to 251 s each on 8 vCPUs (AMD EPYC).", "searches for saddles and their ends with a learned potential, and not DFT, 2 runs (82 atoms): 76 to 194 s each on one shared H100.", "search for the lowest product with the learned potential PET-MAD and D3(BJ) (82 atoms): 234 s on 16 vCPUs (AMD EPYC).", "r²SCAN+rVV10 relaxation in VASP, with the learned potential PET-MAD choosing the steps, 5 runs (80 to 82 atoms): 495 to 1,679 s each on 32 vCPUs (AMD EPYC, Intel Xeon).", "r²SCAN+rVV10 relaxation of a molecule in VASP, with the learned potential PET-MAD choosing the steps (2 atoms): 123 s on 8 vCPUs (AMD EPYC).", "r²SCAN+rVV10 single point of a molecule in VASP, after a rough start in RPBE (2 atoms): 95 s on 8 vCPUs (AMD EPYC).", "rev-vdW-DF2 single point of a molecule in VASP, after a rough start in RPBE (2 atoms): 82 s on 8 vCPUs (AMD EPYC).", "RPBE single point of a molecule in VASP, after a rough start in RPBE (2 atoms): 48 s on 8 vCPUs (AMD EPYC).", "HSE06-D3(BJ) single point of a molecule in VASP, after a rough start in RPBE (2 atoms): 30 s on 8 vCPUs (AMD EPYC).", "rev-vdW-DF2 single point in VASP, after a rough start in RPBE, 5 runs (80 to 82 atoms): 250 to 339 s each on 16 vCPUs (AMD EPYC, Intel Xeon).", "RPBE single point in VASP, after a rough start in RPBE, 5 runs (80 to 82 atoms): 179 to 606 s each on 16 vCPUs (AMD EPYC).", "HSE06-D3(BJ) single point in VASP, after a rough start in RPBE, 5 runs (80 to 82 atoms): 724 to 2,190 s each on 32 vCPUs (AMD EPYC, Intel Xeon).", "r²SCAN+rVV10 force constants by finite differences in VASP, 6 runs (80 to 82 atoms): 3,537 to 9,948 s each on 32 vCPUs (AMD EPYC, Intel Xeon).", "r²SCAN+rVV10 force constants by finite differences in VASP (2 atoms): 323 s on 8 vCPUs (AMD EPYC).", "r²SCAN+rVV10 search for saddles and their ends in VASP, with the learned potential PET-MAD choosing the steps (82 atoms): 23,869 s on 32 vCPUs (AMD EPYC).", "search for open lines to the bond with the learned potential PET-MAD and D3(BJ) (82 atoms): 429 s on 16 vCPUs (AMD EPYC).", "search for an intact product with the learned potential PET-MAD and D3(BJ) (82 atoms): 251 s on 16 vCPUs (AMD EPYC)."]}